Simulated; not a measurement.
{"material": "amorphous Y₀.₈Ti₀.₂O₁.₆ on GaN", "family": "amorphous insulators on GaN and silicon carbide", "design": {"channel": "GaN", "host": "Y", "guest": "Ti", "share": 0.2, "nitrogen": 0}, "what": "one periodic stack of amorphous Y₀.₈Ti₀.₂O₁.₆ and GaN(0001), with two interfaces", "formula": "Ga120Ti8Y32H18N120O73", "method": "Quenched from the melt with the learned potential PET-MAD, and partly relaxed in r²SCAN with the channel's inner planes held. The barriers use this stack's line-up, HSE06 edges for the channel, and dielectric-dependent PBE0 edges for the vibrating glass. The channel is two mirrored halves, whose backs are capped with hydrogen and face each other across a gap.", "check_against_measurements": {"summary": "Barriers for holes were compared with 18 photoemission values from three groups, mostly of simple oxides on GaN. A change of insulator within one group's values was 0.63 eV off, against 1.03 eV for predicting no change, but among the metal oxides alone it was hardly better than predicting no change. Barriers for electrons failed the same check (1.6 eV off, no better than no change), and oxynitrides, the interface's own dipole and the other properties are unchecked.", "properties": {"barrier for holes": {"bar": "missed, with an error in a change of 0.63 eV, where 0.5 was allowed and predicting no change gives 1.03", "least_change_taken_as_resolved": "0.65 eV"}}, "failed": {"barrier for electrons": "an error in a change of 1.63 eV, against a bar of 0.50 and 1.60 for predicting no change"}}, "known_limit": "Against 12 measured cases on GaN and SiC, ten of this method's conduction edges were within about 0.8 eV, as often high as low. MgO's was about 3 eV too low, and that of an oxide of Al and Ti 1.5 eV too high. So a change in the barrier for electrons between insulators was no better than predicting none.", "caveats": ["By our own rule, a cell is partly crystallised if its cations' strongest Bragg peak is over half a perfect crystal's. Glassy ones have 0.15 to 0.4 of it, and some lie between.", "The hybrid's gaps of these glasses can miss those of real films by about 2 eV either way. Silica's is 9.9 eV against a measured 8.9 (Afanas'ev and Stesmans, 2000), and MgO's barriers on GaN are 2.3 eV for holes and 0.1 for electrons, against a measured 1.2 and 2.8 (Supardan and colleagues, 2019)."], "quench_ps": 13.8, "partly_crystallised": false, "strongest_bragg_peak_of_the_cations": 0.265, "barriers_ev": {"electrons": 1.201, "holes": 1.149}, "r2scan_gap_at_one_k_point_ev": 2.426, "largest_force_left_ev_angstrom": 0.076, "structure_from_learned_potential": {"lattice_angstrom": [[9.567, 5.524, 0.0], [-9.567, 5.524, 0.0], [0.0, 0.0, 45.779]], "sites_fractional": [["Ga", 0.0021, 0.4981, 0.6144], ["Ga", 0.1656, 0.8276, 0.6125], ["Ga", 0.0042, 0.0018, 0.6138], ["Ga", 0.1702, 0.3333, 0.6148], ["Ga", 0.334, 0.6667, 0.6104], ["Ga", 0.3341, 0.1637, 0.6114], ["Ga", 0.51, 0.4977, 0.6132], ["Ga", 0.6612, 0.8228, 0.6133], ["Ga", 0.5017, 0.9953, 0.6127], ["Ga", 0.6709, 0.3308, 0.61], ["Ga", 0.8352, 0.6676, 0.6101], ["Ga", 0.8333, 0.1594, 0.6166], ["N", 0.1646, 0.6617, 0.5978], ["N", 0.3341, 0.9954, 0.5993], ["N", 0.1703, 0.1689, 0.5989], ["N", 0.3387, 0.4985, 0.6001], ["N", 0.4998, 0.8324, 0.5978], ["N", 0.5022, 0.3292, 0.598], ["N", 0.6674, 0.664, 0.5973], ["N", 0.8319, 0.9942, 0.6006], ["N", 0.6702, 0.1617, 0.5992], ["N", 0.8373, 0.4983, 0.5986], ["N", 0.0039, 0.8356, 0.5983], ["N", 0.9994, 0.3282, 0.6009], ["Ga", 0.1657, 0.6658, 0.5558], ["Ga", 0.3335, 0.9991, 0.5563], ["Ga", 0.1668, 0.1672, 0.5563], ["Ga", 0.3339, 0.499, 0.5567], ["Ga", 0.5003, 0.8336, 0.5557], ["Ga", 0.5001, 0.3332, 0.5556], ["Ga", 0.6662, 0.6666, 0.5555], ["Ga", 0.8332, 0.9994, 0.5573], ["Ga", 0.6677, 0.1653, 0.5563], ["Ga", 0.8347, 0.5, 0.5559], ["Ga", 0.001, 0.8345, 0.556], ["Ga", 0.9996, 0.3323, 0.5574], ["N", 0.0, 0.5, 0.5422], ["N", 0.1667, 0.8333, 0.5422], ["N", 0.0, 0.0, 0.5422], ["N", 0.1667, 0.3333, 0.5422], ["N", 0.3333, 0.6667, 0.5422], ["N", 0.3333, 0.1667, 0.5422], ["N", 0.5, 0.5, 0.5422], ["N", 0.6667, 0.8333, 0.5422], ["N", 0.5, 0.0, 0.5422], ["N", 0.6667, 0.3333, 0.5422], ["N", 0.8333, 0.6667, 0.5422], ["N", 0.8333, 0.1667, 0.5422], ["Ga", 0.0, 0.5, 0.4994], ["Ga", 0.1667, 0.8333, 0.4994], ["Ga", 0.0, 0.0, 0.4994], ["Ga", 0.1667, 0.3333, 0.4994], ["Ga", 0.3333, 0.6667, 0.4994], ["Ga", 0.3333, 0.1667, 0.4994], ["Ga", 0.5, 0.5, 0.4994], ["Ga", 0.6667, 0.8333, 0.4994], ["Ga", 0.5, 0.0, 0.4994], ["Ga", 0.6667, 0.3333, 0.4994], ["Ga", 0.8333, 0.6667, 0.4994], ["Ga", 0.8333, 0.1667, 0.4994], ["N", 0.1667, 0.6667, 0.4854], ["N", 0.3333, 1.0, 0.4854], ["N", 0.1667, 0.1667, 0.4854], ["N", 0.3333, 0.5, 0.4854], ["N", 0.5, 0.8333, 0.4854], ["N", 0.5, 0.3333, 0.4854], ["N", 0.6667, 0.6667, 0.4854], ["N", 0.8333, 1.0, 0.4854], ["N", 0.6667, 0.1667, 0.4854], ["N", 0.8333, 0.5, 0.4854], ["N", 0.0, 0.8333, 0.4854], ["N", 1.0, 0.3333, 0.4854], ["Ga", 0.1667, 0.6667, 0.4427], ["Ga", 0.3333, 1.0, 0.4427], ["Ga", 0.1667, 0.1667, 0.4427], ["Ga", 0.3333, 0.5, 0.4427], ["Ga", 0.5, 0.8333, 0.4427], ["Ga", 0.5, 0.3333, 0.4427], ["Ga", 0.6667, 0.6667, 0.4427], ["Ga", 0.8333, 1.0, 0.4427], ["Ga", 0.6667, 0.1667, 0.4427], ["Ga", 0.8333, 0.5, 0.4427], ["Ga", 0.0, 0.8333, 0.4427], ["Ga", 1.0, 0.3333, 0.4427], ["N", 0.0, 0.5, 0.4287], ["N", 0.1667, 0.8333, 0.4287], ["N", 0.0, 0.0, 0.4287], ["N", 0.1667, 0.3333, 0.4287], ["N", 0.3333, 0.6667, 0.4287], ["N", 0.3333, 0.1667, 0.4287], ["N", 0.5, 0.5, 0.4287], ["N", 0.6667, 0.8333, 0.4287], ["N", 0.5, 0.0, 0.4287], ["N", 0.6667, 0.3333, 0.4287], ["N", 0.8333, 0.6667, 0.4287], ["N", 0.8333, 0.1667, 0.4287], ["Ga", 0.0, 0.5, 0.386], ["Ga", 0.1667, 0.8333, 0.386], ["Ga", 0.0, 0.0, 0.386], ["Ga", 0.1667, 0.3333, 0.386], ["Ga", 0.3333, 0.6667, 0.386], ["Ga", 0.3333, 0.1667, 0.386], ["Ga", 0.5, 0.5, 0.386], ["Ga", 0.6667, 0.8333, 0.386], ["Ga", 0.5, 0.0, 0.386], ["Ga", 0.6667, 0.3333, 0.386], ["Ga", 0.8333, 0.6667, 0.386], ["Ga", 0.8333, 0.1667, 0.386], ["N", 0.1667, 0.6667, 0.372], ["N", 0.3333, 1.0, 0.372], ["N", 0.1667, 0.1667, 0.372], ["N", 0.3333, 0.5, 0.372], ["N", 0.5, 0.8333, 0.372], ["N", 0.5, 0.3333, 0.372], ["N", 0.6667, 0.6667, 0.372], ["N", 0.8333, 1.0, 0.372], ["N", 0.6667, 0.1667, 0.372], ["N", 0.8333, 0.5, 0.372], ["N", 0.0, 0.8333, 0.372], ["N", 1.0, 0.3333, 0.372], ["H", 0.3333, 1.0, 0.3497], ["H", 0.1667, 0.1667, 0.3497], ["H", 0.3333, 0.5, 0.3497], ["H", 0.5, 0.8333, 0.3497], ["H", 0.6667, 0.6667, 0.3497], ["H", 0.6667, 0.1667, 0.3497], ["H", 0.8333, 0.5, 0.3497], ["H", 0.0, 0.8333, 0.3497], ["H", 1.0, 0.3333, 0.3497], ["Ga", 0.0057, 0.5045, 0.9978], ["Ga", 0.1647, 0.8323, 0.9975], ["Ga", 0.9992, 0.9939, 0.9989], ["Ga", 0.1661, 0.3332, 0.0069], ["Ga", 0.3355, 0.6695, 0.9987], ["Ga", 0.3381, 0.1695, 0.9988], ["Ga", 0.5014, 0.4991, 0.0007], ["Ga", 0.664, 0.8384, 0.9999], ["Ga", 0.4993, 0.0017, 0.9999], ["Ga", 0.6707, 0.3338, 0.002], ["Ga", 0.8295, 0.6652, 0.0002], ["Ga", 0.8377, 0.1648, 0.0003], ["N", 0.1691, 0.6698, 0.0129], ["N", 0.3296, 0.999, 0.0128], ["N", 0.1664, 0.1648, 0.013], ["N", 0.3337, 0.5009, 0.0141], ["N", 0.498, 0.8349, 0.0146], ["N", 0.5019, 0.3332, 0.0148], ["N", 0.6649, 0.6703, 0.0138], ["N", 0.8358, 0.9977, 0.014], ["N", 0.6696, 0.1646, 0.0143], ["N", 0.8388, 0.5031, 0.014], ["N", 0.0005, 0.8304, 0.0139], ["N", 0.0012, 0.3368, 0.0146], ["Ga", 0.1669, 0.6674, 0.0558], ["Ga", 0.3324, 0.999, 0.0559], ["Ga", 0.1666, 0.1645, 0.0569], ["Ga", 0.3351, 0.5021, 0.0573], ["Ga", 0.4999, 0.8337, 0.0567], ["Ga", 0.5001, 0.3331, 0.057], ["Ga", 0.6671, 0.6678, 0.0565], ["Ga", 0.8336, 0.9993, 0.0565], ["Ga", 0.6667, 0.1658, 0.0567], ["Ga", 0.8348, 0.5009, 0.0565], ["Ga", 0.0006, 0.8326, 0.0563], ["Ga", 0.9986, 0.3342, 0.0574], ["N", 0.0, 0.5, 0.0707], ["N", 0.1667, 0.8333, 0.0707], ["N", 0.0, 0.0, 0.0707], ["N", 0.1667, 0.3333, 0.0707], ["N", 0.3333, 0.6667, 0.0707], ["N", 0.3333, 0.1667, 0.0707], ["N", 0.5, 0.5, 0.0707], ["N", 0.6667, 0.8333, 0.0707], ["N", 0.5, 0.0, 0.0707], ["N", 0.6667, 0.3333, 0.0707], ["N", 0.8333, 0.6667, 0.0707], ["N", 0.8333, 0.1667, 0.0707], ["Ga", 0.0, 0.5, 0.1135], ["Ga", 0.1667, 0.8333, 0.1135], ["Ga", 0.0, 0.0, 0.1135], ["Ga", 0.1667, 0.3333, 0.1135], ["Ga", 0.3333, 0.6667, 0.1135], ["Ga", 0.3333, 0.1667, 0.1135], ["Ga", 0.5, 0.5, 0.1135], ["Ga", 0.6667, 0.8333, 0.1135], ["Ga", 0.5, 0.0, 0.1135], ["Ga", 0.6667, 0.3333, 0.1135], ["Ga", 0.8333, 0.6667, 0.1135], ["Ga", 0.8333, 0.1667, 0.1135], ["N", 0.1667, 0.6667, 0.1274], ["N", 0.3333, 1.0, 0.1274], ["N", 0.1667, 0.1667, 0.1274], ["N", 0.3333, 0.5, 0.1274], ["N", 0.5, 0.8333, 0.1274], ["N", 0.5, 0.3333, 0.1274], ["N", 0.6667, 0.6667, 0.1274], ["N", 0.8333, 1.0, 0.1274], ["N", 0.6667, 0.1667, 0.1274], ["N", 0.8333, 0.5, 0.1274], ["N", 0.0, 0.8333, 0.1274], ["N", 1.0, 0.3333, 0.1274], ["Ga", 0.1667, 0.6667, 0.1702], ["Ga", 0.3333, 1.0, 0.1702], ["Ga", 0.1667, 0.1667, 0.1702], ["Ga", 0.3333, 0.5, 0.1702], ["Ga", 0.5, 0.8333, 0.1702], ["Ga", 0.5, 0.3333, 0.1702], ["Ga", 0.6667, 0.6667, 0.1702], ["Ga", 0.8333, 1.0, 0.1702], ["Ga", 0.6667, 0.1667, 0.1702], ["Ga", 0.8333, 0.5, 0.1702], ["Ga", 0.0, 0.8333, 0.1702], ["Ga", 1.0, 0.3333, 0.1702], ["N", 0.0, 0.5, 0.1842], ["N", 0.1667, 0.8333, 0.1842], ["N", 0.0, 0.0, 0.1842], ["N", 0.1667, 0.3333, 0.1842], ["N", 0.3333, 0.6667, 0.1842], ["N", 0.3333, 0.1667, 0.1842], ["N", 0.5, 0.5, 0.1842], ["N", 0.6667, 0.8333, 0.1842], ["N", 0.5, 0.0, 0.1842], ["N", 0.6667, 0.3333, 0.1842], ["N", 0.8333, 0.6667, 0.1842], ["N", 0.8333, 0.1667, 0.1842], ["Ga", 0.0, 0.5, 0.2269], ["Ga", 0.1667, 0.8333, 0.2269], ["Ga", 0.0, 0.0, 0.2269], ["Ga", 0.1667, 0.3333, 0.2269], ["Ga", 0.3333, 0.6667, 0.2269], ["Ga", 0.3333, 0.1667, 0.2269], ["Ga", 0.5, 0.5, 0.2269], ["Ga", 0.6667, 0.8333, 0.2269], ["Ga", 0.5, 0.0, 0.2269], ["Ga", 0.6667, 0.3333, 0.2269], ["Ga", 0.8333, 0.6667, 0.2269], ["Ga", 0.8333, 0.1667, 0.2269], ["N", 0.1667, 0.6667, 0.2409], ["N", 0.3333, 1.0, 0.2409], ["N", 0.1667, 0.1667, 0.2409], ["N", 0.3333, 0.5, 0.2409], ["N", 0.5, 0.8333, 0.2409], ["N", 0.5, 0.3333, 0.2409], ["N", 0.6667, 0.6667, 0.2409], ["N", 0.8333, 1.0, 0.2409], ["N", 0.6667, 0.1667, 0.2409], ["N", 0.8333, 0.5, 0.2409], ["N", 0.0, 0.8333, 0.2409], ["N", 1.0, 0.3333, 0.2409], ["H", 0.3333, 1.0, 0.2632], ["H", 0.1667, 0.1667, 0.2632], ["H", 0.3333, 0.5, 0.2632], ["H", 0.5, 0.8333, 0.2632], ["H", 0.6667, 0.6667, 0.2632], ["H", 0.6667, 0.1667, 0.2632], ["H", 0.8333, 0.5, 0.2632], ["H", 0.0, 0.8333, 0.2632], ["H", 1.0, 0.3333, 0.2632], ["O", 0.0191, 0.3146, 0.8123], ["O", 0.1621, 0.6679, 0.8752], ["Y", 0.3735, 0.8038, 0.8581], ["Ti", 0.1824, 0.6647, 0.6742], ["O", 0.2821, 0.8529, 0.7636], ["O", 0.6486, 0.5932, 0.797], ["Y", 0.6987, 0.9492, 0.7794], ["Y", 0.8878, 0.5254, 0.7437], ["Y", 0.7408, 0.1804, 0.8711], ["Y", 0.9971, 0.3263, 0.6838], ["Ti", 0.1378, 0.3436, 0.8998], ["O", 0.0858, 0.1861, 0.9189], ["Y", 0.6681, 0.3912, 0.8092], ["O", 0.2838, 0.7944, 0.7036], ["O", 0.0874, 0.137, 0.7842], ["O", 0.3477, 0.6748, 0.9592], ["O", 0.6857, 0.3391, 0.9626], ["O", 0.3091, 0.1385, 0.7536], ["O", 0.8167, 0.6716, 0.9598], ["O", 0.7923, 0.8465, 0.7562], ["O", 0.5053, 0.6844, 0.8503], ["Y", 0.5158, 0.6564, 0.9322], ["O", 0.8016, 0.893, 0.8137], ["O", 0.8527, 0.0628, 0.8632], ["Ti", 0.5134, 0.1711, 0.6671], ["Ti", 0.8398, 0.7379, 0.8027], ["Y", 0.2517, 0.0458, 0.7981], ["O", 0.6853, 0.8363, 0.9065], ["O", 0.2993, 0.5049, 0.9092], ["O", 0.4607, 0.1957, 0.8119], ["O", 0.4957, 0.7723, 0.7754], ["O", 0.6683, 0.3196, 0.6514], ["O", 0.3498, 0.1843, 0.9591], ["Y", 0.3431, 0.9918, 0.7266], ["Y", 0.2066, 0.0746, 0.9243], ["Y", 0.9944, 0.8291, 0.6772], ["O", 0.5344, 0.4914, 0.6529], ["O", 0.1458, 0.9838, 0.7091], ["O", 0.18, 0.3423, 0.861], ["Y", 0.7204, 0.5066, 0.6783], ["Y", 0.7344, 0.8297, 0.8622], ["Ti", 0.688, 0.7317, 0.7252], ["O", 0.5941, 0.0216, 0.7266], ["O", 0.8756, 0.1738, 0.9616], ["O", 0.8612, 0.7207, 0.8443], ["O", 0.2477, 0.6187, 0.8198], ["O", 0.1936, 0.5293, 0.7003], ["O", 0.8323, 0.671, 0.6495], ["Y", 0.4061, 0.1429, 0.8603], ["Y", 0.8661, 0.0104, 0.9293], ["O", 0.5186, 0.0148, 0.6549], ["O", 0.8379, 0.3331, 0.7152], ["Y", 0.0278, 0.1368, 0.8313], ["O", 0.1506, 0.7966, 0.6526], ["O", 0.8068, 0.8504, 0.699], ["O", 0.986, 0.3666, 0.8953], ["O", 0.3557, 0.1618, 0.6525], ["Y", 0.45, 0.3599, 0.7443], ["Y", 0.5339, 0.3507, 0.9343], ["O", 0.9832, 0.8982, 0.9056], ["Y", 0.0271, 0.0078, 0.7456], ["O", 0.6639, 0.5549, 0.7242], ["O", 0.6492, 0.8667, 0.9596], ["O", 0.0923, 0.5439, 0.7587], ["Y", 0.0903, 0.8359, 0.8681], ["Y", 0.7641, 0.5125, 0.8781], ["Y", 0.3157, 0.6779, 0.7394], ["O", 0.1816, 0.3406, 0.6556], ["O", 0.568, 0.4087, 0.8497], ["O", 0.5024, 0.4975, 0.9612], ["Y", 0.1928, 0.6642, 0.9268], ["Y", 0.0638, 0.4652, 0.8467], ["O", 0.8294, 0.1435, 0.6576], ["O", 0.0494, 0.1964, 0.7197], ["O", 0.3153, 0.6669, 0.6509], ["O", 0.2379, 0.869, 0.8294], ["Y", 0.2002, 0.1827, 0.6834], ["O", 0.0405, 0.0195, 0.6529], ["O", 0.0015, 0.9645, 0.9591], ["O", 0.6054, 0.7887, 0.6513], ["O", 0.4232, 0.8135, 0.909], ["O", 0.7086, 0.0929, 0.9161], ["O", 0.49, 0.0066, 0.9597], ["O", 0.0217, 0.8547, 0.7853], ["O", 0.2734, 0.9694, 0.892], ["Y", 0.8393, 0.3235, 0.937], ["O", 0.8847, 0.588, 0.7912], ["O", 0.5173, 0.2031, 0.7054], ["O", 0.8245, 0.3945, 0.8449], ["O", 0.5363, 0.0353, 0.8563], ["O", 0.0157, 0.5008, 0.6553], ["Ti", 0.7026, 0.2044, 0.7392], ["O", 0.9306, 0.6368, 0.7039], ["Y", 0.0829, 0.3272, 0.7672], ["Y", 0.1338, 0.7108, 0.7942], ["Ti", 0.9643, 0.7719, 0.9372], ["O", 0.5208, 0.7141, 0.7127], ["O", 0.6639, 0.3314, 0.7593], ["Y", 0.4284, 0.4592, 0.8723], ["O", 0.0255, 0.5018, 0.9576], ["O", 0.3691, 0.2597, 0.8974], ["O", 0.5999, 0.5437, 0.9028], ["O", 0.3679, 0.371, 0.7043], ["O", 0.1369, 0.8122, 0.9551], ["O", 0.6879, 0.3219, 0.9018], ["O", 0.3249, 0.4546, 0.7668], ["Ti", 0.56, 0.9418, 0.9334], ["Y", 0.3993, 0.5469, 0.6762], ["O", 0.1782, 0.0701, 0.8429], ["Y", 0.4388, 0.6027, 0.803], ["Y", 0.6629, 0.949, 0.6807], ["O", 0.954, 0.6498, 0.9083], ["O", 0.8073, 0.1727, 0.7656]]}, "structure_after_r2scan": {"lattice_angstrom": [[9.567, 5.524, 0.0], [-9.567, 5.524, 0.0], [0.0, 0.0, 45.779]], "sites_fractional": [["Ga", 0.0016, 0.4993, 0.6143], ["Ga", 0.1643, 0.8282, 0.6127], ["Ga", 0.0022, 0.0014, 0.6136], ["Ga", 0.1686, 0.3339, 0.6149], ["Ga", 0.334, 0.6675, 0.6107], ["Ga", 0.3335, 0.1641, 0.612], ["Ga", 0.5069, 0.4992, 0.6133], ["Ga", 0.6629, 0.826, 0.613], ["Ga", 0.5015, 0.9956, 0.6126], ["Ga", 0.6691, 0.3312, 0.6109], ["Ga", 0.8327, 0.6662, 0.6102], ["Ga", 0.8331, 0.161, 0.6162], ["N", 0.1649, 0.6632, 0.5981], ["N", 0.3335, 0.9961, 0.5996], ["N", 0.1698, 0.1691, 0.5993], ["N", 0.3366, 0.4991, 0.6], ["N", 0.4994, 0.8327, 0.5979], ["N", 0.501, 0.3301, 0.5985], ["N", 0.6659, 0.6643, 0.5973], ["N", 0.8324, 0.9968, 0.6], ["N", 0.6691, 0.1633, 0.5994], ["N", 0.8357, 0.4976, 0.5988], ["N", 0.002, 0.8346, 0.5985], ["N", 0.9992, 0.3298, 0.6008], ["Ga", 0.1658, 0.666, 0.5559], ["Ga", 0.3334, 0.9992, 0.5564], ["Ga", 0.1669, 0.1674, 0.5565], ["Ga", 0.3337, 0.4992, 0.5568], ["Ga", 0.5002, 0.8336, 0.5557], ["Ga", 0.5, 0.3333, 0.556], ["Ga", 0.666, 0.6666, 0.5556], ["Ga", 0.8332, 0.9999, 0.5571], ["Ga", 0.6677, 0.1658, 0.5565], ["Ga", 0.8344, 0.4997, 0.556], ["Ga", 0.0007, 0.8343, 0.5561], ["Ga", 0.9996, 0.3325, 0.5574], ["N", 0.0, 0.5, 0.5422], ["N", 0.1667, 0.8333, 0.5422], ["N", 0.0, 0.0, 0.5422], ["N", 0.1667, 0.3333, 0.5422], ["N", 0.3333, 0.6667, 0.5422], ["N", 0.3333, 0.1667, 0.5422], ["N", 0.5, 0.5, 0.5422], ["N", 0.6667, 0.8333, 0.5422], ["N", 0.5, 0.0, 0.5422], ["N", 0.6667, 0.3333, 0.5422], ["N", 0.8333, 0.6667, 0.5422], ["N", 0.8333, 0.1667, 0.5422], ["Ga", 0.0, 0.5, 0.4994], ["Ga", 0.1667, 0.8333, 0.4994], ["Ga", 0.0, 0.0, 0.4994], ["Ga", 0.1667, 0.3333, 0.4994], ["Ga", 0.3333, 0.6667, 0.4994], ["Ga", 0.3333, 0.1667, 0.4994], ["Ga", 0.5, 0.5, 0.4994], ["Ga", 0.6667, 0.8333, 0.4994], ["Ga", 0.5, 0.0, 0.4994], ["Ga", 0.6667, 0.3333, 0.4994], ["Ga", 0.8333, 0.6667, 0.4994], ["Ga", 0.8333, 0.1667, 0.4994], ["N", 0.1667, 0.6667, 0.4854], ["N", 0.3333, 1.0, 0.4854], ["N", 0.1667, 0.1667, 0.4854], ["N", 0.3333, 0.5, 0.4854], ["N", 0.5, 0.8333, 0.4854], ["N", 0.5, 0.3333, 0.4854], ["N", 0.6667, 0.6667, 0.4854], ["N", 0.8333, 1.0, 0.4854], ["N", 0.6667, 0.1667, 0.4854], ["N", 0.8333, 0.5, 0.4854], ["N", 0.0, 0.8333, 0.4854], ["N", 1.0, 0.3333, 0.4854], ["Ga", 0.1667, 0.6667, 0.4427], ["Ga", 0.3333, 1.0, 0.4427], ["Ga", 0.1667, 0.1667, 0.4427], ["Ga", 0.3333, 0.5, 0.4427], ["Ga", 0.5, 0.8333, 0.4427], ["Ga", 0.5, 0.3333, 0.4427], ["Ga", 0.6667, 0.6667, 0.4427], ["Ga", 0.8333, 1.0, 0.4427], ["Ga", 0.6667, 0.1667, 0.4427], ["Ga", 0.8333, 0.5, 0.4427], ["Ga", 0.0, 0.8333, 0.4427], ["Ga", 1.0, 0.3333, 0.4427], ["N", 0.0, 0.5, 0.4287], ["N", 0.1667, 0.8333, 0.4287], ["N", 0.0, 0.0, 0.4287], ["N", 0.1667, 0.3333, 0.4287], ["N", 0.3333, 0.6667, 0.4287], ["N", 0.3333, 0.1667, 0.4287], ["N", 0.5, 0.5, 0.4287], ["N", 0.6667, 0.8333, 0.4287], ["N", 0.5, 0.0, 0.4287], ["N", 0.6667, 0.3333, 0.4287], ["N", 0.8333, 0.6667, 0.4287], ["N", 0.8333, 0.1667, 0.4287], ["Ga", 0.0, 0.5, 0.386], ["Ga", 0.1667, 0.8333, 0.386], ["Ga", 0.0, 0.0, 0.386], ["Ga", 0.1667, 0.3333, 0.386], ["Ga", 0.3333, 0.6667, 0.386], ["Ga", 0.3333, 0.1667, 0.386], ["Ga", 0.5, 0.5, 0.386], ["Ga", 0.6667, 0.8333, 0.386], ["Ga", 0.5, 0.0, 0.386], ["Ga", 0.6667, 0.3333, 0.386], ["Ga", 0.8333, 0.6667, 0.386], ["Ga", 0.8333, 0.1667, 0.386], ["N", 0.1667, 0.6667, 0.372], ["N", 0.3333, 1.0, 0.372], ["N", 0.1667, 0.1667, 0.372], ["N", 0.3333, 0.5, 0.372], ["N", 0.5, 0.8333, 0.372], ["N", 0.5, 0.3333, 0.372], ["N", 0.6667, 0.6667, 0.372], ["N", 0.8333, 1.0, 0.372], ["N", 0.6667, 0.1667, 0.372], ["N", 0.8333, 0.5, 0.372], ["N", 0.0, 0.8333, 0.372], ["N", 1.0, 0.3333, 0.372], ["H", 0.3333, 1.0, 0.3497], ["H", 0.1667, 0.1667, 0.3497], ["H", 0.3333, 0.5, 0.3497], ["H", 0.5, 0.8333, 0.3497], ["H", 0.6667, 0.6667, 0.3497], ["H", 0.6667, 0.1667, 0.3497], ["H", 0.8333, 0.5, 0.3497], ["H", 0.0, 0.8333, 0.3497], ["H", 1.0, 0.3333, 0.3497], ["Ga", 0.0041, 0.5061, 0.9979], ["Ga", 0.1628, 0.8338, 0.9974], ["Ga", 0.9979, 0.9963, 0.9989], ["Ga", 0.1651, 0.335, 0.0067], ["Ga", 0.3332, 0.6715, 0.9987], ["Ga", 0.3368, 0.1709, 0.9985], ["Ga", 0.4999, 0.5011, 0.0008], ["Ga", 0.6629, 0.8405, 0.9995], ["Ga", 0.4986, 0.0025, 0.9996], ["Ga", 0.6685, 0.3353, 0.0018], ["Ga", 0.8279, 0.6672, 0.0004], ["Ga", 0.836, 0.1671, 0.0002], ["N", 0.1673, 0.6715, 0.013], ["N", 0.3289, 0.0005, 0.0126], ["N", 0.1657, 0.1665, 0.013], ["N", 0.3324, 0.503, 0.0141], ["N", 0.497, 0.8362, 0.0145], ["N", 0.5001, 0.3348, 0.0148], ["N", 0.6638, 0.6722, 0.0139], ["N", 0.8348, 0.0001, 0.0139], ["N", 0.6679, 0.1664, 0.0142], ["N", 0.8371, 0.5047, 0.0139], ["N", 0.9991, 0.8324, 0.0138], ["N", 0.0002, 0.3386, 0.0146], ["Ga", 0.1667, 0.6678, 0.0558], ["Ga", 0.3323, 0.9992, 0.0557], ["Ga", 0.1666, 0.1648, 0.0568], ["Ga", 0.3348, 0.5024, 0.0572], ["Ga", 0.4998, 0.8339, 0.0565], ["Ga", 0.4999, 0.3332, 0.0568], ["Ga", 0.6669, 0.6682, 0.0565], ["Ga", 0.8333, 0.9995, 0.0564], ["Ga", 0.6664, 0.166, 0.0566], ["Ga", 0.8346, 0.5012, 0.0564], ["Ga", 0.0004, 0.8328, 0.0562], ["Ga", 0.9983, 0.3344, 0.0573], ["N", 0.0, 0.5, 0.0707], ["N", 0.1667, 0.8333, 0.0707], ["N", 0.0, 0.0, 0.0707], ["N", 0.1667, 0.3333, 0.0707], ["N", 0.3333, 0.6667, 0.0707], ["N", 0.3333, 0.1667, 0.0707], ["N", 0.5, 0.5, 0.0707], ["N", 0.6667, 0.8333, 0.0707], ["N", 0.5, 0.0, 0.0707], ["N", 0.6667, 0.3333, 0.0707], ["N", 0.8333, 0.6667, 0.0707], ["N", 0.8333, 0.1667, 0.0707], ["Ga", 0.0, 0.5, 0.1135], ["Ga", 0.1667, 0.8333, 0.1135], ["Ga", 0.0, 0.0, 0.1135], ["Ga", 0.1667, 0.3333, 0.1135], ["Ga", 0.3333, 0.6667, 0.1135], ["Ga", 0.3333, 0.1667, 0.1135], ["Ga", 0.5, 0.5, 0.1135], ["Ga", 0.6667, 0.8333, 0.1135], ["Ga", 0.5, 0.0, 0.1135], ["Ga", 0.6667, 0.3333, 0.1135], ["Ga", 0.8333, 0.6667, 0.1135], ["Ga", 0.8333, 0.1667, 0.1135], ["N", 0.1667, 0.6667, 0.1274], ["N", 0.3333, 1.0, 0.1274], ["N", 0.1667, 0.1667, 0.1274], ["N", 0.3333, 0.5, 0.1274], ["N", 0.5, 0.8333, 0.1274], ["N", 0.5, 0.3333, 0.1274], ["N", 0.6667, 0.6667, 0.1274], ["N", 0.8333, 1.0, 0.1274], ["N", 0.6667, 0.1667, 0.1274], ["N", 0.8333, 0.5, 0.1274], ["N", 0.0, 0.8333, 0.1274], ["N", 1.0, 0.3333, 0.1274], ["Ga", 0.1667, 0.6667, 0.1702], ["Ga", 0.3333, 1.0, 0.1702], ["Ga", 0.1667, 0.1667, 0.1702], ["Ga", 0.3333, 0.5, 0.1702], ["Ga", 0.5, 0.8333, 0.1702], ["Ga", 0.5, 0.3333, 0.1702], ["Ga", 0.6667, 0.6667, 0.1702], ["Ga", 0.8333, 1.0, 0.1702], ["Ga", 0.6667, 0.1667, 0.1702], ["Ga", 0.8333, 0.5, 0.1702], ["Ga", 0.0, 0.8333, 0.1702], ["Ga", 1.0, 0.3333, 0.1702], ["N", 0.0, 0.5, 0.1842], ["N", 0.1667, 0.8333, 0.1842], ["N", 0.0, 0.0, 0.1842], ["N", 0.1667, 0.3333, 0.1842], ["N", 0.3333, 0.6667, 0.1842], ["N", 0.3333, 0.1667, 0.1842], ["N", 0.5, 0.5, 0.1842], ["N", 0.6667, 0.8333, 0.1842], ["N", 0.5, 0.0, 0.1842], ["N", 0.6667, 0.3333, 0.1842], ["N", 0.8333, 0.6667, 0.1842], ["N", 0.8333, 0.1667, 0.1842], ["Ga", 0.0, 0.5, 0.2269], ["Ga", 0.1667, 0.8333, 0.2269], ["Ga", 0.0, 0.0, 0.2269], ["Ga", 0.1667, 0.3333, 0.2269], ["Ga", 0.3333, 0.6667, 0.2269], ["Ga", 0.3333, 0.1667, 0.2269], ["Ga", 0.5, 0.5, 0.2269], ["Ga", 0.6667, 0.8333, 0.2269], ["Ga", 0.5, 0.0, 0.2269], ["Ga", 0.6667, 0.3333, 0.2269], ["Ga", 0.8333, 0.6667, 0.2269], ["Ga", 0.8333, 0.1667, 0.2269], ["N", 0.1667, 0.6667, 0.2409], ["N", 0.3333, 1.0, 0.2409], ["N", 0.1667, 0.1667, 0.2409], ["N", 0.3333, 0.5, 0.2409], ["N", 0.5, 0.8333, 0.2409], ["N", 0.5, 0.3333, 0.2409], ["N", 0.6667, 0.6667, 0.2409], ["N", 0.8333, 1.0, 0.2409], ["N", 0.6667, 0.1667, 0.2409], ["N", 0.8333, 0.5, 0.2409], ["N", 0.0, 0.8333, 0.2409], ["N", 1.0, 0.3333, 0.2409], ["H", 0.3333, 1.0, 0.2632], ["H", 0.1667, 0.1667, 0.2632], ["H", 0.3333, 0.5, 0.2632], ["H", 0.5, 0.8333, 0.2632], ["H", 0.6667, 0.6667, 0.2632], ["H", 0.6667, 0.1667, 0.2632], ["H", 0.8333, 0.5, 0.2632], ["H", 0.0, 0.8333, 0.2632], ["H", 1.0, 0.3333, 0.2632], ["O", 0.0097, 0.3263, 0.8133], ["O", 0.152, 0.6799, 0.8749], ["Y", 0.3611, 0.8173, 0.8575], ["Ti", 0.1824, 0.668, 0.6735], ["O", 0.2668, 0.8519, 0.7634], ["O", 0.6299, 0.5967, 0.7972], ["Y", 0.6832, 0.9543, 0.7768], ["Y", 0.8685, 0.5239, 0.7444], ["Y", 0.7287, 0.1924, 0.8708], ["Y", 0.9904, 0.3302, 0.6844], ["Ti", 0.1303, 0.3521, 0.8995], ["O", 0.0744, 0.1924, 0.9181], ["Y", 0.6559, 0.4031, 0.8095], ["O", 0.2749, 0.7957, 0.7037], ["O", 0.0666, 0.141, 0.7844], ["O", 0.3401, 0.6776, 0.9592], ["O", 0.6783, 0.3424, 0.9625], ["O", 0.2797, 0.1354, 0.7529], ["O", 0.8134, 0.6776, 0.9602], ["O", 0.7782, 0.8414, 0.7577], ["O", 0.4935, 0.6939, 0.8504], ["Y", 0.5072, 0.6611, 0.9332], ["O", 0.7833, 0.8989, 0.8136], ["O", 0.8362, 0.0707, 0.8629], ["Ti", 0.5066, 0.1628, 0.6676], ["Ti", 0.8218, 0.7481, 0.802], ["Y", 0.2305, 0.0529, 0.7988], ["O", 0.6635, 0.8508, 0.9064], ["O", 0.2913, 0.5131, 0.9094], ["O", 0.4375, 0.2164, 0.8102], ["O", 0.4805, 0.7755, 0.7754], ["O", 0.6582, 0.3186, 0.6524], ["O", 0.3453, 0.1876, 0.9588], ["Y", 0.3183, 0.988, 0.727], ["Y", 0.1978, 0.0856, 0.9241], ["Y", 0.9805, 0.8223, 0.6772], ["O", 0.5229, 0.4931, 0.6532], ["O", 0.1278, 0.9782, 0.709], ["O", 0.1743, 0.3548, 0.8607], ["Y", 0.7021, 0.5046, 0.6791], ["Y", 0.7211, 0.8382, 0.8622], ["Ti", 0.6735, 0.7267, 0.7265], ["O", 0.6112, 0.0162, 0.7298], ["O", 0.8707, 0.1798, 0.9614], ["O", 0.8464, 0.7299, 0.844], ["O", 0.236, 0.6307, 0.8197], ["O", 0.1867, 0.5304, 0.7006], ["O", 0.8229, 0.6616, 0.6495], ["Y", 0.3912, 0.1566, 0.8595], ["Y", 0.8579, 0.0158, 0.9296], ["O", 0.518, 0.013, 0.6545], ["O", 0.8302, 0.3332, 0.7158], ["Y", 0.0111, 0.1448, 0.8316], ["O", 0.145, 0.7974, 0.6528], ["O", 0.7975, 0.845, 0.7006], ["O", 0.9813, 0.3796, 0.8953], ["O", 0.349, 0.1571, 0.6534], ["Y", 0.4276, 0.3594, 0.7473], ["Y", 0.5283, 0.3567, 0.934], ["O", 0.9678, 0.9038, 0.9055], ["Y", 0.0133, 0.0109, 0.7454], ["O", 0.6451, 0.5488, 0.7255], ["O", 0.6486, 0.8686, 0.9595], ["O", 0.0759, 0.5479, 0.7592], ["Y", 0.0769, 0.8454, 0.8681], ["Y", 0.7568, 0.5246, 0.8782], ["Y", 0.3013, 0.6775, 0.7404], ["O", 0.1768, 0.3406, 0.6558], ["O", 0.5576, 0.414, 0.8508], ["O", 0.4974, 0.5017, 0.9613], ["Y", 0.1844, 0.6699, 0.9266], ["Y", 0.0552, 0.4773, 0.8476], ["O", 0.8295, 0.1496, 0.6572], ["O", 0.0338, 0.1931, 0.7179], ["O", 0.3185, 0.6697, 0.6513], ["O", 0.2237, 0.8795, 0.8291], ["Y", 0.1859, 0.1767, 0.6833], ["O", 0.0287, 0.0139, 0.6529], ["O", 0.999, 0.9728, 0.9589], ["O", 0.6193, 0.8029, 0.6513], ["O", 0.408, 0.8242, 0.9081], ["O", 0.7039, 0.1054, 0.9156], ["O", 0.492, 0.0055, 0.9597], ["O", 0.0078, 0.8609, 0.7856], ["O", 0.2608, 0.9822, 0.8913], ["Y", 0.8334, 0.3296, 0.9369], ["O", 0.8666, 0.5948, 0.7905], ["O", 0.5103, 0.1789, 0.7064], ["O", 0.8157, 0.4071, 0.845], ["O", 0.5228, 0.0529, 0.8556], ["O", 0.0167, 0.5052, 0.655], ["Ti", 0.6955, 0.205, 0.7397], ["O", 0.908, 0.6334, 0.7047], ["Y", 0.0615, 0.3316, 0.7683], ["Y", 0.1158, 0.717, 0.7943], ["Ti", 0.9593, 0.7803, 0.9375], ["O", 0.508, 0.7082, 0.7135], ["O", 0.6499, 0.3281, 0.7597], ["Y", 0.4215, 0.4727, 0.8725], ["O", 0.0198, 0.5059, 0.9577], ["O", 0.3601, 0.2721, 0.8976], ["O", 0.5945, 0.5572, 0.9027], ["O", 0.3575, 0.3609, 0.7052], ["O", 0.1309, 0.8159, 0.9553], ["O", 0.6835, 0.3349, 0.9021], ["O", 0.308, 0.4619, 0.7668], ["Ti", 0.5562, 0.9459, 0.9309], ["Y", 0.3843, 0.5378, 0.6783], ["O", 0.16, 0.0775, 0.8432], ["Y", 0.4228, 0.6095, 0.8037], ["Y", 0.6722, 0.956, 0.6813], ["O", 0.9486, 0.6609, 0.9081], ["O", 0.8041, 0.1856, 0.7673]]}, "definitions": "The barrier for holes is the channel's valence edge less the insulator's, and that for electrons is the insulator's conduction edge less the channel's. By our own rule, the glass's valence edge passes over one filled level for every 20 anions, which in oxides usually puts it 0.2 to 0.7 eV under the highest, and with nitrogen can put it further. Its conduction edge passes over up to as many empty levels that are spread over fewer than ten atoms.", "run_times": ["r²SCAN and HSE06 on the channel's crystal (4 atoms): 11 s on 16 vCPUs (Intel Xeon).", "melt, quench and vibrations of the glass with PET-MAD, 6 runs (104 atoms): 2,164 to 2,673 s each on 4 vCPUs (AMD EPYC).", "r²SCAN relaxation of the glass in the DFT code, 6 runs (104 atoms): 203 to 1,506 s each on 16 vCPUs (AMD EPYC, Intel Xeon).", "levels of the glass in the DFT code, once with HSE06 and twice with dielectric-dependent PBE0, 6 runs (104 atoms): 273 to 730 s each on 16 vCPUs (AMD EPYC, Intel Xeon).", "melt and quench of the insulator on the channel with PET-MAD, 10 runs (281 atoms): 1,304 to 1,877 s each on 16 vCPUs (AMD EPYC).", "r²SCAN relaxation of the stack in the DFT code, 10 runs (371 atoms): 334 to 1,432 s each on 16 vCPUs (AMD EPYC, Intel Xeon)."]}